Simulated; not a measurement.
{"formula": "Mn3Fe", "space_group": "Cmcm", "property": "magnetic moments under pressure", "method": {"name": "r²SCAN, from cells of slightly less and more volume with the shape and atoms relaxed, at 0 K", "program": "dft", "known_error": "In our tests of r²SCAN on three strongly magnetic metals, the net moment's fall with pressure was within 12% of the measured one in two of them, but three times too small in YFe₂, and in 29 crystals whose d ln m/d ln V was 1 or more, another meta-GGA found no magnetic order in half, and typically differed by a factor of two in the rest."}, "notes": ["The remaining notes are on the crystal's structure and ground state.", "r²SCAN puts the magnetic metals Cr, Fe and Co too low in energy beside many of their compounds, so one that has been made can seem unstable, most of all where that element is among its competing phases.", "A non-collinear magnetic order, of which none was calculated, may be lower.", "r²SCAN can give a metal moments that are too large, or that the real one lacks, and can choose the wrong order.", "r²SCAN's large moments on Mn made several metals' volumes over 5% too large in our tests."], "caution": "Some of these results are doubtful; see the notes after them.", "values": {"log_moment_slope_with_log_volume": null, "hydrostatic_bulk_modulus_GPa": null}, "structure": {"cell": {"a": 5.525, "b": 8.753, "c": 4.334}, "sites": [["Mn", "4c", 0, 0.1577, 0.25], ["Mn", "8g", 0.2475, 0.8999, 0.25], ["Fe", "4c", 0, 0.6404, 0.25]], "relaxed_in": "r²SCAN", "starting_structure": "a calculated one from the Open Quantum Materials Database"}, "ground_state": {"method": "r²SCAN", "program": "dft", "energy_above_hull_meV_per_atom": 84, "magnetic_order": "ferrimagnetic"}, "notes_on_the_results": {"notes": ["Under pressure the cell's shape doesn't follow smoothly, so the numbers that follow may be far off, and don't count as results. With 2% less and more volume (steps of 0.02 in ln V), and the shape and atoms relaxed, in the same magnetic order, the pressure changes by +2.82 and +1.13 GPa, which is a bulk modulus of 42.1 GPa. Each 1% of volume changes a by −0.39%, b by 0.52% and c by 0.88%. The integral of the spin density's size, which is 3.32 μB per atom, changes by −2.62% when squeezed and by +3.34% when stretched, so d ln m/d ln V is 1.49. The net moment changes by −0.208 and +0.363 μB per formula unit.", "Its elastic constants didn't settle whether the structure is mechanically stable, and these results are for it with its symmetry kept.", "The remaining notes are on the crystal's structure and ground state.", "The crystal's relaxation began in space group P6_3/mmc with 8 atoms in the primitive cell, and didn't keep that symmetry.", "Another structure of this formula, one built by analogy with a form of FeNi₃, in space group P4/mmm, lies 34 meV per atom below the crystal."]}, "run_times": {"this_property": ["r²SCAN relaxation in a fixed cell, 8 runs (8 atoms, 864 k-points, spin-polarised): from 23 s (3 steps) to 79 s (6 steps) on 16 vCPUs (AMD EPYC), summing to 5.2 min."]}}